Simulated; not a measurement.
{"formula": "AgNi2AuO4", "space_group": "P-6m2", "property": "band gap", "method": {"name": "HSE06, without phonons or spin–orbit coupling", "program": "dft", "known_error": "In our tests HSE06 left no gap in two magnets that are measured to have one of about 1 eV or more."}, "notes": ["The calculation keeps the crystal's symmetry, so it could miss a gap that needs orbitals or charges to order, or atoms to pair.", "The remaining notes are on the crystal's structure and ground state.", "r²SCAN+U can choose the wrong magnetic order, or give one to a crystal that really has none."], "caution": "The crystal's structure or ground state is in some doubt; see the notes after the results.", "structure": {"cell": {"a": 2.965, "c": 12.115}, "sites": [["Ag", "1a", 0, 0, 0], ["Ni", "2h", "1/3", "2/3", 0.2509], ["Au", "1f", "2/3", "1/3", 0.5], ["O", "2g", 0, 0, 0.1694], ["O", "2i", "2/3", "1/3", 0.3343]], "relaxed_in": "r²SCAN+U (U = 2.4 eV on Ni)", "starting_structure": "a calculated one from the Open Quantum Materials Database"}, "values": {"band_gap_eV": 0.0, "sizes_of_the_largest_moments_within_atomic_spheres_μB": {"Ni": 1.32, "Au": 0.2, "O": 0.12}}, "ground_state": {"method": "r²SCAN+U", "program": "dft", "energy_above_hull_meV_per_atom": 6, "band_gap_eV": 0.0, "band_gap_with_spin_orbit_eV": 0.0, "magnetic_order": "ferromagnetic"}, "notes_on_the_results": {"notes": ["It isn't counted as a half-metal in HSE06: the minority spin has a gap of 2.74 eV, but the Fermi level lies at or beyond its lower edge.", "The remaining notes are on the crystal's structure and ground state.", "The crystal comes out as a metal with its U, which suits insulators: a U favours moments, and an order of charges or orbitals that would open a gap can be missed."]}, "run_times": {"this_property": ["HSE06 single point with band energies, 2 runs (8 atoms, 243 k-points, bands at 11 k-points, spin-polarised): 57 s to 2.3 min each on 16 vCPUs.", "PBEsol+U single point, 6 runs (8 atoms, 50 k-points, spin-polarised): 8 to 45 s each on 4 vCPUs (Intel Xeon), summing to 2.5 min.", "PBEsol+U search for the lowest filling of the orbitals (8 atoms, 50 k-points, spin-polarised, light settings): 28 s on 4 vCPUs (Intel Xeon).", "Together these used 63 vCPU-minutes."]}}